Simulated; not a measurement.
{"formula": "CaCuCo2F8", "space_group": "Cmmm", "property": "magnetic ground state among collinear orders", "method": {"name": "r²SCAN+U (U = 2.3 eV on Co)", "program": "dft", "known_error": "On oxides and halides with a U in our tests, it told rightly whether a magnet has a net moment or is an antiferromagnet in 158 of 184, missed measured ordered moments by 0.3 μB on average, and gave an order to 10 of 11 that really have none. Its competing phases and elements may have used one too. Put on one zero, their energies agreed within 0.13 meV per atom in nine of ten, but about one magnetic run in fifty ended in another state."}, "notes": ["The moments are spins alone, and a site's is that within a sphere whose radius is about 0.4 of its atom's shortest bond.", "A label such as F2 counts that element's sites, in the structure's order."], "caution": "Some of these results are doubtful; see the notes after them.", "values": {"magnetic_order": "antiferromagnetic", "kind_of_order_is_decided_in_this_method": true, "net_moment_μB_per_formula_unit": 0.0, "site_moments_μB": {"Cu": [0.78, -0.78], "Co": [2.63, -2.63], "F2": [0.06, -0.06]}, "list_of_orders": [{"order": "the ground state's order (spins opposed in none of the Co–Co pairs at 3.08 Å, all at 3.36 Å, all of the Co–Cu pairs at 3.71 Å, none at 3.83 Å and all of the Cu–Cu pairs at 4.87 Å)", "energy_meV_per_magnetic_atom": -15.1}, {"order": "spins opposed in none of the Co–Co pairs at 3.08 Å, all at 3.36 Å, all of the Co–Cu pairs at 3.71 Å, all at 3.83 Å and none of the Cu–Cu pairs at 4.87 Å", "energy_meV_per_magnetic_atom": -13.7}, {"order": "spins opposed in none of the Co–Co pairs at 3.08 Å, none at 3.36 Å, all of the Co–Cu pairs at 3.71 Å, none at 3.83 Å and all of the Cu–Cu pairs at 4.87 Å", "energy_meV_per_magnetic_atom": -13.3}, {"order": "Co opposed to Cu (spins opposed in none of the Co–Co pairs at 3.08 Å, none at 3.36 Å, all of the Co–Cu pairs at 3.71 Å, all at 3.83 Å and none of the Cu–Cu pairs at 4.87 Å)", "energy_meV_per_magnetic_atom": -11.9}, {"order": "spins opposed in all of the Co–Co pairs at 3.08 Å, all at 3.36 Å, half of the Co–Cu pairs at 3.71 Å, half at 3.83 Å and half of the Cu–Cu pairs at 4.87 Å", "energy_meV_per_magnetic_atom": -8.4}, {"order": "parallel spins", "energy_meV_per_magnetic_atom": 0}]}, "structure": {"cell": {"a": 6.746, "b": 7.016, "c": 6.429}, "sites": [["Ca", "2a", 0, 0, 0], ["Cu", "2d", 0, 0, 0.5], ["Co", "4l", 0, 0.5, 0.2607], ["F", "4i", 0, 0.3211, 0], ["F", "4j", 0, 0.3132, 0.5], ["F", "8o", 0.1975, 0, 0.2778]], "relaxed_in": "r²SCAN+U (U = 2.3 eV on Co)", "starting_structure": "a calculated one from the Alexandria database"}, "ground_state": {"method": "r²SCAN+U", "program": "dft", "energy_above_hull_meV_per_atom": 60}, "notes_on_the_results": {"notes": ["By their coarse meshes of k-points, the list's energies can be several meV off.", "Spins are parallel out to 3.08 Å, and opposed in all of the Co–Co pairs at 3.35 Å and in all of the Co–Cu pairs at 3.71 Å.", "This is the lowest state found from 17 collinear starts. The list's distances and energies, per Cu or Co atom, are from rougher runs with fewer k-points, on the structure relaxed from parallel spins. With the two compared states relaxed and with the full k-points, this state lies 15.5 meV per Cu or Co atom below parallel spins. The list leaves out further states, from −8.4 up.", "The electrons with a U may settle in several states, and this is the lowest that a search found in this cell.", "The crystal has moments on Cu, which has no U, and in our tests on such compounds the gap in r²SCAN+U was typically a third of HSE06's."]}}